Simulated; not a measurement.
{"formula": "FePd9Ag2", "space_group": "P4/mmm", "property": "magnetic ground state among collinear orders", "method": {"name": "r²SCAN", "program": "dft", "known_error": "On metals of V to Ni other than oxides and halides in our tests, it told rightly whether a magnet has a net moment or is an antiferromagnet in 82 of 96, made strong magnets' net moments 14% too large on average, and gave moments to 13 of 22 that have no magnetic order. Its competing phases and elements may have used any of our builds. Put on one zero, their energies agreed within 0.13 meV per atom in nine of ten, but about one magnetic run in fifty ended in another state."}, "notes": ["The moments are spins alone, and a site's is that within a sphere whose radius is about 0.4 of its atom's shortest bond.", "A label such as Pd1 counts that element's sites, in the structure's order.", "Moments that are too large can reverse the polarisation's sign, as they do in iron.", "r²SCAN puts the magnetic metals Cr, Fe and Co too low in energy beside many of their compounds, so one that has been made can seem unstable, most of all where that element is among its competing phases.", "In our tests r²SCAN made most magnetic metals' net moments too large, a few by over half. A weak moment can be several times too large, and even a large one may not be real."], "caution": "Some of these results are doubtful; see the notes after them.", "structure": {"cell": {"a": 3.938, "c": 11.683}, "sites": [["Fe", "1a", 0, 0, 0], ["Pd", "1c", 0.5, 0.5, 0], ["Pd", "2e", 0, 0.5, 0.5], ["Pd", "2h", 0.5, 0.5, 0.3284], ["Pd", "4i", 0, 0.5, 0.1572], ["Ag", "2g", 0, 0, 0.33]], "relaxed_in": "r²SCAN", "starting_structure": "a calculated one from the Alexandria database"}, "values": {"magnetic_order": "ferromagnetic", "kind_of_order_is_decided_in_this_method": true, "net_moment_μB_per_formula_unit": 5.64, "magnetisation_T": 0.36, "site_moments_μB": {"Fe": 3.58, "Pd1": 0.34, "Pd2": 0.15, "Pd3": 0.2, "Pd4": 0.31}, "spin_polarisation_at_fermi_level_percent": -41, "list_of_orders": [{"order": "parallel spins", "energy_meV_per_magnetic_atom": 0}, {"order": "spins opposed in none of the Fe–Fe pairs at 3.93 Å and all at 11.72 Å", "energy_meV_per_magnetic_atom": 0.8}, {"order": "spins opposed in 1/4 of the Fe–Fe pairs at 3.93 Å and all at 11.72 Å", "energy_meV_per_magnetic_atom": 64}, {"order": "spins opposed in half of the Fe–Fe pairs at 3.93 Å and all at 11.72 Å", "energy_meV_per_magnetic_atom": 102}, {"order": "spins opposed in all of the Fe–Fe pairs at 3.93 Å and all at 11.72 Å", "energy_meV_per_magnetic_atom": 160}]}, "ground_state": {"method": "r²SCAN", "program": "dft", "energy_above_hull_meV_per_atom": 24}, "notes_on_the_results": {"notes": ["By their coarse meshes of k-points, the list's energies can be several meV off.", "The polarisation is averaged over about 0.1 eV, and is negative since it favours the minority spin.", "This is the lowest state found from nine collinear starts. The list's distances and energies, per Fe, are from rougher runs with fewer k-points, on the structure relaxed from parallel spins. With the two compared states relaxed and with the full k-points, the best other state lies 6.1 meV per Fe higher. The list leaves out further states, from +107 up."]}}